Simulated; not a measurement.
{"formula": "MgNiAl4O8", "space_group": "R3m", "property": "magnetic ordering temperature, exchange couplings and magnons", "method": {"name": "r²SCAN+U (U = 2.4 eV on Ni) fit to collinear orders' energies, with a classical Monte Carlo", "program": "The DFT code and UppASD 6.0.2", "known_error": "On oxides and fluorides with a U it was mostly too low, and came within a quarter of the measured ordering temperature for 7 of 9 in our first test but only 1 of 11 in a second, where it gave 0.1 to 2 times the measured one, and it was far too high for a ferromagnetic iodide."}, "notes": ["The couplings are from the energies of collinear orders, with the relaxed crystal held. 6 runs were made, in cells of up to 28 atoms. The k-meshes have 32 to 36 points.", "They are fitted to E = −Σ J e·e over pairs of unit vectors, so a positive J favours parallel spins. There are 3 couplings, out to 8.1 Å, which take in those of longer bonds. They have as many terms as there are energies, so nothing tests the fit.", "The magnons are from linear spin-wave theory without anisotropy.", "The Curie–Weiss temperature is much rougher than an ordering temperature, and can have the wrong sign where couplings compete.", "A coupling's neighbours are the number of such pairs that an atom of its first site has, on average.", "With the same couplings, quantum spins S would have mean-field and Curie–Weiss temperatures (S + 1)/S times as large as these classical ones.", "With a U the couplings and magnons may still be too strong. Classical spins order too low, which can hide that in the temperature.", "The remaining notes are on the crystal's structure and ground state.", "In our tests on oxides of divalent Mn or Ni, the gap in r²SCAN with a U was mostly too narrow, by up to 1.8 eV.", "r²SCAN+U can choose the wrong magnetic order, or give one to a crystal that really has none."], "structure": {"cell": {"a": 5.691, "c": 14.063}, "sites": [["Mg", "3a", 0, 0, 0], ["Ni", "3a", 0, 0, 0.3759], ["Al", "3a", 0, 0, 0.7565], ["Al", "9b", 0.1624, 0.8376, 0.2114], ["O", "3a", 0, 0, 0.1376], ["O", "3a", 0, 0, 0.6229], ["O", "9b", 0.1612, 0.8388, 0.4693], ["O", "9b", 0.1797, 0.8203, 0.9494]], "relaxed_in": "r²SCAN+U (U = 2.4 eV on Ni)", "starting_structure": "a calculated one from the Alexandria database"}, "values": {"neel_temperature_K": 13, "mean_field_temperature_K": 21, "curie_weiss_temperature_K": -36, "model_keeps_the_order": true, "magnon_bandwidth_meV": 7.3, "fastest_magnon_speed_km_per_s": 5.2, "slowest_magnon_speed_km_per_s": 1.3, "mean_spins_with_what_they_induce_μB": {"Ni": 2.0}, "chief_couplings": [{"pair": "Ni–Ni", "distance_Å": 5.69, "neighbours": 6, "spins": "parallel", "J_meV": -0.31}, {"pair": "Ni–Ni", "distance_Å": 5.72, "neighbours": 6, "spins": "opposed", "J_meV": -1.22}, {"pair": "Ni–Ni", "distance_Å": 8.07, "neighbours": 6, "spins": "opposed", "J_meV": 0.0}]}, "ground_state": {"method": "r²SCAN+U", "program": "dft", "energy_above_hull_meV_per_atom": 36, "magnetic_order": "antiferromagnetic"}, "notes_on_the_results": {"notes": ["All of one atom's couplings add up to: Ni +5.49 meV. In such a sum each counts as positive where it favours this order. In the model, parallel spins lie 7.3 meV per spin above this order, with the structure held.", "In the model this order is stable against every small turn, so no spiral, canting or other order lies lower."]}, "run_times": {"this_property": ["r²SCAN+U single point, 4 runs (28 atoms, 32 k-points, spin-polarised): 17 to 37 s each on 4 vCPUs (AMD EPYC), summing to 95 s.", "r²SCAN+U single point, 2 runs (28 atoms, 36 k-points, spin-polarised): 10 to 15 s each on 16 vCPUs (AMD EPYC).", "UppASD, classical Heisenberg Monte Carlo temperature scan with the model's ground state and spin waves (2 spins and 18 couplings per cell, supercells of some thousands of spins): 28 s on 16 vCPUs (AMD EPYC).", "Together these used 20 vCPU-minutes."]}}